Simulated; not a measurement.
{"material": "amorphous Si₈₄B₁₀La₆ oxynitride with 67% N", "family": "silicate glasses and oxynitrides", "design": {"base": "Si", "second": "La", "second_percent": 6, "third": "B", "third_percent": 10, "fourth": null, "fourth_percent": 0, "nitrogen": 67}, "nominal_atomic_percent": {"B": 4.1, "La": 2.46, "N": 39.52, "O": 19.47, "Si": 34.45}, "method": "One cell of this glass, which learned potentials quenched from the melt and DFT then relaxed. One cell's values scatter about the glass's. Springs kept the hot anions from pairing. So fast a quench leaves more disorder than a real glass has, and the composition may really crystallise or unmix. VASP then calculated the cells in r²SCAN+rVV10 at one k-point, without spin. A cell counts as relaxed if no force is over 0.15 eV/Å. A learned potential proposes how the ions follow a strain or a field, and directions in which it slides are pinned. That can leave one cell's modulus a fifth too high. The moduli are Voigt's averages, an upper bound. Neighbours are counted within 1.32 times the cation's usual distance to its three nearest anions, and their means are over the cations. The mean bond length averages each kind of bond's median. The formation energy is from the elements' crystals and molecules, whose runs had their own cutoff and k-meshes, with no correction. The electrons' responses are plain r²SCAN's. The spectrum is of independent electrons on a finer mesh, with the empty bands raised by HSE06's shift. Tauc's line is fitted where α is 30,000 to 200,000 per cm, and no gap is given where it ends well below the cells' lowest transitions. The index is at 633 nm, from ε∞ in a finite field, with that spectrum's dispersion.", "check_against_measurements": {"summary": "Against measurements on dense films and bulk glasses of oxides and oxynitrides, this method's mean error, and its root-mean-square error in a change, were: density 1% low and 5% (45 cases); Young's modulus 18% low and 21% (29 cases); index 1% high and 3% (34 cases); dielectric constant κ 3% low and 37% (76 cases); Tauc gap 13% low and 23% (31 cases, and 1 with no value). Over amorphous materials of all sorts, they were 1% high and 2% for 50 bond lengths, and 1% high and 13% for 53 coordination numbers. No formation energy or thermal conductivity was compared.", "properties": {"density": {"bar": "met", "least_change_taken_as_resolved": "12%"}, "Young's modulus": {"bar": "missed, with an error in a change of 21% (23% among films), against a bar of 11% and 64% for predicting no change", "least_change_taken_as_resolved": "26%"}, "refractive index": {"bar": "missed, with an error in a change of 4.1% among films, against a bar of 3.5% and 19% for predicting no change", "least_change_taken_as_resolved": "7%"}, "dielectric constant κ": {"bar": "missed, with an error in a change of 37% (45% among films), against a bar of 15% and 90% for predicting no change", "least_change_taken_as_resolved": "57%"}, "Tauc gap": {"bar": "missed, with an error in a change of 23%, against a bar of 9% and 39% for predicting no change", "least_change_taken_as_resolved": "26%"}, "mean bond length": {"bar": "missed, with an error in a change of 2.7% among films, against a bar of 2% and 22% for predicting no change", "least_change_taken_as_resolved": "4%"}, "mean coordination number": {"bar": "missed, with an error in a change of 13% (15% among films), against a bar of 10% and 69% for predicting no change", "least_change_taken_as_resolved": "17%"}}}, "atoms_in_the_cell": {"B": 4, "La": 3, "N": 39, "O": 20, "Si": 34}, "density_g_per_cm3": 3.391, "youngs_modulus_gpa": 205.545, "mean_coordination": 4.22, "mean_bond_length_angstrom": 1.817, "formation_energy_ev_per_atom": -1.715, "bulk_modulus_gpa": 136.782, "shear_modulus_gpa": 82.248, "failures": [], "structure_from_the_learned_potential": {"cubic_cell_side_angstrom": 10.393, "positions_angstrom": {"B": [[9.737, 0.306, 5.543], [6.046, 3.702, 7.625], [3.255, 4.469, 3.307], [2.044, 2.476, 2.463]], "La": [[8.043, 4.52, 4.954], [3.56, 9.764, 5.077], [1.117, 5.8, 5.296]], "N": [[0.727, 2.916, 0.291], [0.105, 3.464, 5.516], [6.016, 2.729, 8.701], [6.848, 0.507, 10.375], [3.227, 4.445, 4.721], [3.322, 3.362, 9.51], [7.158, 8.226, 5.964], [1.121, 6.809, 2.949], [6.021, 7.993, 10.22], [8.311, 2.848, 0.648], [0.776, 9.897, 0.671], [0.342, 9.537, 8.136], [8.785, 0.147, 6.65], [6.567, 10.083, 8.081], [9.332, 7.76, 1.425], [3.266, 7.62, 1.091], [4.737, 9.96, 1.587], [5.939, 3.239, 4.797], [8.128, 6.084, 9.432], [5.578, 5.018, 10.339], [9.237, 3.4, 3.24], [8.882, 0.269, 1.747], [9.324, 1.1, 4.471], [5.214, 2.732, 1.139], [9.843, 5.189, 1.453], [4.462, 5.101, 2.678], [2.756, 1.533, 1.438], [1.787, 5.324, 0.009], [5.571, 6.044, 5.106], [7.017, 1.285, 2.914], [9.567, 3.688, 8.507], [8.686, 8.873, 9.79], [1.922, 7.835, 6.501], [4.498, 8.216, 6.68], [8.904, 6.53, 3.945], [2.119, 3.919, 2.46], [1.143, 1.631, 3.138], [3.155, 6.387, 8.694], [2.889, 9.024, 8.883]], "O": [[4.466, 1.367, 3.523], [2.104, 9.427, 2.929], [4.885, 4.11, 7.016], [6.051, 6.495, 7.913], [5.666, 7.494, 2.47], [7.128, 4.676, 2.23], [8.339, 9.185, 3.914], [9.351, 1.148, 9.366], [6.232, 0.452, 5.383], [1.605, 4.293, 7.616], [4.48, 0.793, 9.347], [2.029, 0.963, 9.269], [0.609, 10.129, 5.575], [0.468, 1.707, 7.406], [3.524, 7.478, 3.816], [9.32, 5.647, 6.837], [9.81, 7.977, 5.875], [7.236, 4.331, 7.36], [3.345, 0.603, 6.907], [0.879, 7.627, 9.832]], "Si": [[3.276, 0.242, 8.439], [9.889, 6.605, 2.549], [3.187, 7.784, 7.642], [2.243, 2.235, 10.25], [5.813, 7.233, 6.445], [2.492, 4.784, 8.918], [1.005, 4.433, 1.183], [4.936, 8.376, 1.211], [2.406, 7.778, 2.598], [1.29, 9.252, 9.509], [4.896, 6.545, 3.554], [0.591, 8.805, 6.611], [1.543, 0.287, 2.027], [5.619, 4.412, 1.629], [8.511, 7.886, 4.889], [8.618, 4.019, 1.868], [9.841, 0.552, 7.95], [4.502, 1.163, 1.835], [9.096, 7.245, 10.219], [7.16, 9.924, 6.488], [5.962, 1.696, 4.221], [4.814, 4.381, 5.363], [4.988, 3.412, 9.916], [7.611, 1.346, 1.239], [9.508, 9.4, 0.883], [10.268, 2.47, 4.122], [0.315, 3.301, 7.185], [7.043, 9.332, 9.633], [8.592, 5.016, 8.101], [6.317, 6.397, 9.517], [2.389, 6.876, 10.205], [8.367, 0.302, 3.357], [6.04, 1.06, 8.98], [9.575, 2.682, 9.891]]}}, "structure_relaxed_by_dft": {"cubic_cell_side_angstrom": 10.376, "positions_angstrom": {"B": [[9.711, 0.323, 5.533], [6.033, 3.698, 7.609], [3.25, 4.456, 3.311], [2.032, 2.457, 2.471]], "La": [[8.025, 4.498, 4.95], [3.535, 9.756, 5.07], [1.082, 5.814, 5.281]], "N": [[0.721, 2.909, 0.29], [0.105, 3.472, 5.499], [5.988, 2.709, 8.664], [6.834, 0.509, 10.363], [3.216, 4.445, 4.729], [3.304, 3.344, 9.494], [7.157, 8.211, 5.944], [1.127, 6.768, 2.937], [6.031, 7.982, 10.217], [8.292, 2.86, 0.635], [0.772, 9.864, 0.68], [0.337, 9.521, 8.102], [8.753, 0.161, 6.638], [6.544, 10.053, 8.069], [9.317, 7.755, 1.422], [3.255, 7.608, 1.085], [4.734, 9.936, 1.63], [5.923, 3.213, 4.871], [8.174, 6.103, 9.401], [5.596, 5.008, 10.312], [9.238, 3.419, 3.23], [8.863, 0.294, 1.748], [9.273, 1.127, 4.478], [5.209, 2.728, 1.13], [9.825, 5.19, 1.43], [4.464, 5.079, 2.686], [2.749, 1.518, 1.43], [1.795, 5.314, 0.009], [5.587, 6.026, 5.106], [6.992, 1.308, 2.918], [9.558, 3.681, 8.476], [8.692, 8.871, 9.768], [1.935, 7.844, 6.461], [4.502, 8.201, 6.665], [8.901, 6.512, 3.938], [2.119, 3.891, 2.461], [1.14, 1.607, 3.145], [3.13, 6.372, 8.659], [2.86, 8.974, 8.886]], "O": [[4.436, 1.392, 3.524], [2.085, 9.389, 2.94], [4.861, 4.159, 7.044], [6.069, 6.503, 7.911], [5.674, 7.462, 2.461], [7.116, 4.667, 2.241], [8.332, 9.18, 3.898], [9.337, 1.149, 9.345], [6.204, 0.429, 5.364], [1.608, 4.279, 7.593], [4.459, 0.786, 9.36], [2.003, 0.929, 9.265], [0.609, 10.135, 5.552], [0.473, 1.7, 7.386], [3.536, 7.462, 3.808], [9.306, 5.645, 6.795], [9.811, 7.971, 5.838], [7.231, 4.326, 7.361], [3.341, 0.572, 6.918], [0.793, 7.585, 9.792]], "Si": [[3.266, 0.212, 8.453], [9.869, 6.602, 2.531], [3.186, 7.766, 7.613], [2.229, 2.217, 10.231], [5.82, 7.221, 6.439], [2.491, 4.767, 8.896], [1.009, 4.43, 1.189], [4.942, 8.361, 1.213], [2.406, 7.748, 2.596], [1.255, 9.246, 9.489], [4.908, 6.519, 3.555], [0.6, 8.806, 6.578], [1.537, 0.273, 2.029], [5.612, 4.41, 1.618], [8.5, 7.873, 4.866], [8.607, 4.024, 1.854], [9.817, 0.551, 7.929], [4.493, 1.167, 1.835], [9.205, 7.252, 10.165], [7.137, 9.903, 6.478], [5.936, 1.694, 4.231], [4.793, 4.377, 5.386], [4.973, 3.405, 9.89], [7.583, 1.366, 1.237], [9.471, 9.391, 0.898], [10.252, 2.47, 4.113], [0.318, 3.292, 7.163], [7.05, 9.319, 9.626], [8.594, 5.019, 8.082], [6.36, 6.4, 9.513], [2.386, 6.866, 10.174], [8.34, 0.319, 3.352], [6.02, 1.046, 8.966], [9.56, 2.685, 9.868]]}}, "run_times": ["melt and quench on the learned potential PET-MAD-S 1.6 (with VASP's single points, to correct its pressure), 6 runs (100 atoms): 3,935 to 10,123 s each on 4 vCPUs (AMD EPYC, Intel Xeon).", "r²SCAN+rVV10 relaxation in VASP, 6 runs (100 atoms): 327 to 1,497 s each on 16 vCPUs (AMD EPYC, Intel Xeon).", "r²SCAN response to a field in VASP, 4 runs (100 atoms): 757 to 1,715 s each on 16 vCPUs (AMD EPYC, Intel Xeon).", "r²SCAN+rVV10 force constants in VASP, 4 runs (100 atoms): 401 to 630 s each on 16 vCPUs (AMD EPYC, Intel Xeon).", "r²SCAN+rVV10 elastic constants in VASP, 6 runs (100 atoms): 627 to 1,756 s each on 16 vCPUs (AMD EPYC, Intel Xeon).", "HSE06 levels in VASP, 4 runs (100 atoms): 141 to 226 s each on 16 vCPUs (AMD EPYC, Intel Xeon).", "r²SCAN optical spectrum in VASP, 4 runs (100 atoms): 419 to 682 s each on 16 vCPUs (AMD EPYC, Intel Xeon)."]}